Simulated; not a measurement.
{"formula": "Ac2(CN2)S2", "space_group": "C2/m", "property": "Bader charges", "method": {"name": "r²SCAN, with Bader's analysis of the density", "program": "our DFT code", "known_error": "In our tests on over 100 crystals, our DFT code's and VASP's mean charges of an element differed by 0.01 e in the median, and by about 0.3 e at most, in perchlorates, where our DFT code's match a calculation with all the electrons."}, "notes": ["A Bader charge is not an oxidation state: in a salt it's usually smaller, and in an alloy it also counts how the atoms share the space.", "Our own script averages the atoms' charges, and gives any maximum of the density on a bond between two like atoms of a non-metal or metalloid to those atoms.", "The values leave out spin–orbit coupling.", "The remaining notes are on the crystal's structure and ground state.", "The gap in r²SCAN is typically 20 to 30% too narrow, by our tests."], "values": {"mean_charges_e": {"Ac": 2.18, "C": 1.73, "N": -1.66, "S": -1.38}, "mean_basin_volumes_Å3": {"Ac": 24.3, "C": 6.2, "N": 17.0, "S": 33.6}}, "structure": {"cell": {"a": 9.623, "b": 4.473, "c": 7.314, "beta": 97.7}, "sites": [["Ac", "4i", 0.3204, 0, 0.2505], ["C", "2a", 0, 0, 0], ["N", "4i", 0.1158, 0, 0.9464], ["S", "4i", 0.3675, 0, 0.6627]], "relaxed_in": "r²SCAN", "starting_structure": "a calculated one from the Alexandria database"}, "ground_state": {"method": "r²SCAN", "program": "our DFT code", "energy_above_hull_meV_per_atom": 0, "magnetic_order": "none"}, "run_times": {"this_property": ["Our DFT code, r²SCAN single point with Bader charges (7 atoms, 240 k-points): 28 s on 4 vCPUs (Intel Xeon)."]}}